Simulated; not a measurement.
{"formula": "Y2Ti2O7", "space_group": "Fd-3m", "property": "the optical frequencies, with the atoms that move in each", "method": {"name": "lattice dynamics at Γ, starting from the crystal as relaxed in optB86b-vdW", "program": "VASP 6.6.1", "run_in": "optB86b-vdW", "as_run": ["VASP calculated the vibrations at Γ from displacements in optB86b-vdW, for the relaxed crystal."], "in_general": "The harmonic frequencies at the zone centre of the primitive cell are calculated in the ground state's own method and magnetic order, for a metal or an insulator. They leave out the longitudinal shift, anharmonicity and the rest of the zone, so they can't show that a crystal is stable. Against 15 or more crystals' measurements, r²SCAN's and HSE06's highest frequency was typically 2 or 3% off, more if soft. Our DFT code gives the force constants, or VASP the forces on displaced atoms, from which our own scripts take them. The scripts impose the crystal's symmetry and the acoustic sum rule, and find the modes."}, "notes": ["VASP calculated the vibrations at Γ from displacements in optB86b-vdW, for the relaxed crystal."], "values": {"lowest_optical_vibration_at_Γ_in_cm⁻¹": 26, "highest_vibration_at_Γ_without_the_longitudinal_shift_in_cm⁻¹": 767}, "structure": {"origin_choice": 2, "cell": {"a": 10.1}, "sites": [["Y", "16c", 0, 0, 0], ["Ti", "16d", 0.5, 0.5, 0.5], ["O", "8a", 0.125, 0.125, 0.125], ["O", "48f", 0.4199, 0.125, 0.125]], "relaxed_in": "optB86b-vdW", "starting_structure": "a measured one from the Crystallography Open Database"}, "notes_on_the_results": {"notes": ["Optical vibrations at Γ in cm⁻¹, each with the element that has the largest share of its kinetic energy: 26 (×3, 59% Ti), 31 (×3, 80% Ti), 52 (×3, 59% Y), 92 (×2, 93% Y), 123 (×3, 61% Y), 173 (×2, 79% O), 177 (×3, 61% O), 237 (×3, 72% O), 256 (×3, 100% O), 287 (×3, 100% O), 289 (54% O), 297 (×3, 100% O), 316 (×2, 100% O), 363 (×3, 59% Ti), 388 (86% Ti), 398 (46% O), 432 (×3, 100% O), 437 (×3, 85% O), 473 (×2, 74% Ti), 493 (100% O), 528 (×3, 70% O), 537 (×3, 100% O), 558 (×3, 100% O), 576 (×3, 100% O), 767 (×3, 100% O). In a polar crystal these are the transverse frequencies.", "Each element's frequency in cm⁻¹, if one of its atoms moved in every primitive cell, all in step, with the other atoms held, as a root mean square over sites and directions: Y 182, Ti 285 and O 435. The root mean square of all the frequencies at Γ, with the three acoustic ones as zero, is 376 cm⁻¹."]}, "run_times": {"this_calculation": ["VASP, optB86b-vdW forces in one displaced cell for Γ phonons, 10 runs (22 atoms, 4×4×4 k-mesh): 4.1 to 12 min each on 16 vCPUs, summing to 76 min."]}}